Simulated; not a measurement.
{"material": "amorphous As₂₃Sn₁₂Te₆₅", "family": "selector and phase-change alloys", "design": {"base": "Te", "second": "As", "second_percent": 23, "third": "Sn", "third_percent": 12, "fourth": null, "fourth_percent": 0}, "nominal_atomic_percent": {"As": 23.0, "Sn": 12.0, "Te": 65.0}, "method": "One cell of this glass, which learned potentials quenched from the melt and DFT then relaxed. One cell's values scatter about the glass's. The melts were cooled under a load, which was chosen to bring six trial glasses near their measured densities. So fast a quench leaves more disorder than a real glass has, and the composition may really crystallise or unmix. VASP then calculated the cells in r²SCAN+rVV10 at one k-point, without spin. A cell counts as relaxed if no force is over 0.15 eV/Å. A learned potential proposes how the ions follow a strain or a field, and directions in which it slides are pinned. That can leave one cell's modulus a fifth too high. The moduli are Voigt's averages, an upper bound. Neighbours are counted within 0.4 Å of the sum of their covalent radii but not across four-membered rings, and their means are over the atoms. The mean bond length averages each kind of bond's median. The formation energy is from the elements' crystals and molecules, whose runs had their own cutoff and k-meshes, with no correction. The electrons' responses are plain r²SCAN's. The spectrum is of independent electrons on a finer mesh, with the empty bands raised by HSE06's shift. Tauc's line is fitted where α is 100,000 to 400,000 per cm. The index is at 1550 nm, from that spectrum alone. The index leaves out the defects' absorption, below the Tauc gap or under 0.25 eV in r²SCAN. A nearly gapless cell's index can be a fifth from the others'.", "check_against_measurements": {"summary": "Against measurements on chalcogenide films and glasses, this method's mean error, and its root-mean-square error in a change, were: density 3% low and 4% (32 cases, and 1 with no value); Young's modulus 14% low and 20% (32 cases); index 7% high and 11% (18 cases); dielectric constant κ 4% high and 24% (8 cases, and 2 with no value); Tauc gap 22% low and 29% (27 cases). Over amorphous materials of all sorts, they were 1% high and 2% for 50 bond lengths, and 1% high and 13% for 53 coordination numbers. Between like materials the Tauc gap did no better than predicting no change. There were too few cases to judge dielectric constant κ. No formation energy or thermal conductivity was compared.", "properties": {"density": {"bar": "met", "least_change_taken_as_resolved": "10%"}, "Young's modulus": {"bar": "missed, with an error in a change of 20%, against a bar of 13% and 44% for predicting no change", "least_change_taken_as_resolved": "22%"}, "refractive index": {"bar": "missed, with an error in a change of 11%, against a bar of 3.5% and 22% for predicting no change", "least_change_taken_as_resolved": "13%"}, "mean bond length": {"bar": "missed, with an error in a change of 2.7% among films, against a bar of 2% and 22% for predicting no change", "least_change_taken_as_resolved": "4%"}, "mean coordination number": {"bar": "missed, with an error in a change of 13% (15% among films), against a bar of 10% and 69% for predicting no change", "least_change_taken_as_resolved": "17%"}}, "failed": {"Tauc gap, between like materials": "an error in a change of 29%, against a bar of 9% and 24% for predicting no change"}}, "atoms_in_the_cell": {"As": 24, "Sn": 12, "Te": 67}, "density_g_per_cm3": 5.505, "youngs_modulus_gpa": 18.705, "mean_coordination": 2.544, "mean_bond_length_angstrom": 2.775, "formation_energy_ev_per_atom": 0.048, "refractive_index": 4.345, "tauc_gap_ev": 0.483, "bulk_modulus_gpa": 16.258, "shear_modulus_gpa": 7.149, "hse06_gap_between_levels_at_gamma_ev": 0.336, "failures": ["It gave no response to a field. Its gap in r²SCAN is under 0.25 eV, which is too narrow for a finite field."], "structure_from_the_learned_potential": {"cubic_cell_side_angstrom": 15.04, "positions_angstrom": {"As": [[6.777, 0.986, 1.785], [5.308, 8.089, 2.452], [12.775, 4.547, 5.152], [7.133, 7.18, 5.684], [1.827, 3.324, 14.072], [3.043, 12.104, 5.509], [14.461, 1.079, 11.862], [6.655, 5.934, 8.822], [8.69, 10.132, 13.019], [4.02, 10.772, 10.058], [14.318, 11.278, 0.683], [14.906, 3.686, 4.178], [13.051, 9.275, 14.969], [11.852, 10.795, 7.183], [11.166, 7.588, 5.218], [3.899, 7.244, 4.282], [6.778, 6.971, 11.095], [11.757, 0.12, 12.914], [0.239, 14.12, 13.215], [10.414, 8.385, 12.798], [1.986, 8.002, 2.883], [2.098, 5.907, 1.537], [8.601, 13.3, 5.45], [13.131, 13.472, 9.634]], "Sn": [[4.788, 10.02, 13.435], [8.05, 11.177, 1.834], [9.474, 8.471, 8.699], [3.029, 13.64, 12.941], [4.103, 12.594, 1.856], [13.444, 5.655, 12.308], [4.85, 15.01, 6.716], [11.406, 1.305, 4.108], [8.599, 0.368, 10.59], [13.582, 5.452, 1.343], [0.715, 10.006, 12.321], [2.36, 0.379, 3.958]], "Te": [[14.956, 0.321, 9.421], [4.242, 9.389, 7.757], [14.234, 3.49, 14.169], [6.27, 1.091, 12.26], [9.362, 6.019, 6.346], [13.558, 12.113, 13.279], [13.61, 8.822, 10.717], [10.425, 2.361, 12.381], [9.817, 13.534, 12.373], [1.766, 12.095, 10.407], [12.196, 3.407, 10.58], [0.054, 7.677, 14.536], [5.033, 13.658, 9.169], [8.822, 2.231, 0.611], [10.611, 11.095, 9.489], [7.073, 3.695, 12.017], [6.94, 9.388, 10.077], [12.195, 8.405, 2.26], [11.136, 14.831, 8.465], [5.314, 10.438, 3.622], [6.491, 2.832, 3.679], [0.523, 7.475, 9.276], [7.123, 4.363, 0.012], [10.249, 11.11, 14.915], [5.51, 13.915, 4.246], [4.69, 2.744, 6.407], [2.038, 14.288, 6.779], [3.397, 8.549, 11.494], [7.786, 3.656, 9.147], [6.991, 8.732, 14.569], [14.911, 0.098, 0.574], [11.232, 13.551, 5.976], [0.61, 3.62, 6.716], [13.825, 10.182, 3.811], [1.836, 9.915, 6.474], [14.495, 1.134, 3.819], [6.631, 13.211, 0.158], [8.028, 0.415, 6.95], [2.588, 5.419, 12.689], [11.995, 0.039, 0.505], [11.29, 4.157, 3.045], [7.852, 9.752, 6.342], [0.508, 4.858, 10.224], [9.852, 9.81, 4.461], [4.9, 2.417, 0.48], [7.698, 12.839, 9.059], [9.151, 13.849, 2.945], [6.122, 12.38, 12.554], [14.139, 11.994, 7.726], [2.024, 1.728, 11.987], [4.037, 6.481, 14.889], [9.993, 7.408, 0.19], [12.47, 8.106, 7.455], [9.406, 6.468, 11.276], [3.909, 2.804, 9.118], [12.589, 12.284, 2.379], [3.99, 5.517, 9.048], [1.873, 6.076, 6.517], [0.09, 7.091, 4.467], [11.994, 2.584, 6.712], [3.655, 4.79, 3.363], [1.517, 12.622, 3.448], [11.22, 5.035, 14.532], [2.621, 11.129, 14.8], [8.745, 2.501, 5.254], [7.56, 6.952, 3.152], [3.022, 0.131, 0.736]]}}, "structure_relaxed_by_dft": {"cubic_cell_side_angstrom": 15.256, "positions_angstrom": {"As": [[6.617, 1.385, 1.75], [5.27, 8.206, 2.392], [13.038, 4.552, 5.064], [7.243, 7.357, 5.697], [1.631, 3.481, 14.138], [3.068, 12.498, 5.911], [14.688, 0.764, 12.31], [7.06, 6.373, 9.033], [8.811, 10.332, 13.355], [4.162, 10.973, 10.464], [14.578, 11.452, 0.836], [15.172, 3.662, 4.1], [13.304, 9.409, 0.155], [11.732, 11.124, 7.571], [11.444, 7.796, 5.401], [3.924, 7.178, 4.212], [7.109, 7.021, 11.41], [11.95, 15.062, 13.168], [0.332, 14.112, 13.598], [10.681, 8.741, 12.949], [1.984, 7.932, 2.851], [2.091, 5.863, 1.412], [9.239, 13.361, 5.349], [12.865, 13.77, 10.027]], "Sn": [[4.9, 10.11, 13.959], [8.008, 11.258, 1.976], [9.433, 8.643, 8.865], [3.15, 13.715, 13.173], [4.076, 12.808, 2.009], [13.226, 5.403, 12.124], [4.98, 0.167, 6.83], [11.621, 1.188, 3.921], [9.029, 14.967, 10.74], [13.462, 5.528, 0.915], [0.765, 10.016, 12.608], [2.513, 0.458, 4.012]], "Te": [[14.942, 0.104, 9.805], [4.262, 9.721, 8.098], [14.229, 3.48, 14.191], [6.523, 1.08, 10.965], [9.534, 6.148, 6.179], [13.875, 12.124, 13.553], [14.04, 8.814, 10.862], [10.469, 2.019, 12.581], [9.857, 13.5, 13.004], [1.875, 12.223, 10.749], [12.074, 3.115, 10.643], [0.027, 7.835, 14.72], [5.218, 13.843, 9.164], [8.591, 2.629, 0.55], [10.567, 11.218, 9.919], [7.535, 3.533, 11.849], [7.08, 9.51, 10.539], [12.767, 8.54, 2.605], [11.052, 15.21, 8.666], [5.131, 10.513, 3.64], [6.56, 3.091, 3.836], [0.441, 7.264, 9.256], [6.751, 4.768, 0.016], [10.349, 11.127, 0.154], [5.516, 14.319, 4.302], [5.072, 2.983, 6.696], [2.131, 14.788, 6.965], [3.559, 8.769, 11.872], [8.356, 4.138, 9.254], [7.221, 8.782, 14.878], [15.213, 0.07, 0.695], [11.775, 13.895, 5.574], [0.859, 3.343, 6.507], [14.266, 10.563, 3.86], [1.834, 10.412, 7.007], [14.758, 1.091, 3.78], [6.639, 13.349, 0.307], [8.236, 0.201, 6.764], [2.293, 5.503, 12.608], [12.222, 15.198, 0.517], [11.65, 4.234, 2.866], [7.992, 9.893, 6.281], [0.326, 4.701, 10.361], [10.071, 9.838, 4.451], [4.786, 2.682, 0.319], [7.864, 12.726, 9.203], [9.112, 13.968, 2.823], [6.115, 12.474, 12.927], [14.021, 12.262, 8.237], [1.903, 1.702, 12.191], [3.946, 6.515, 14.886], [10.325, 7.731, 0.137], [12.557, 8.614, 7.694], [9.795, 6.772, 11.43], [3.951, 3.363, 9.29], [12.84, 12.592, 2.503], [4.379, 6.048, 9.002], [1.96, 5.918, 6.505], [0.214, 7.113, 4.66], [12.185, 2.505, 6.457], [3.698, 4.74, 3.192], [1.611, 12.904, 3.749], [11.008, 5.112, 14.609], [2.625, 11.318, 15.163], [8.905, 2.387, 5.172], [7.564, 7.139, 3.139], [3.011, 0.126, 0.875]]}}, "run_times": ["melt and quench on a learned NEP in LAMMPS, and an anneal on PET-MAD-S 1.6, 6 runs (97 to 103 atoms): 1,506 to 1,629 s each on 4 vCPUs (AMD EPYC).", "r²SCAN+rVV10 relaxation in VASP, 6 runs (97 to 103 atoms): 502 to 2,234 s each on 16 vCPUs (AMD EPYC, Intel Xeon).", "a step, with no result, 4 runs: 107 to 157 s each on 16 vCPUs (AMD EPYC).", "r²SCAN+rVV10 elastic constants in VASP, 6 runs (97 to 103 atoms): 907 to 2,640 s each on 16 vCPUs (AMD EPYC, Intel Xeon).", "HSE06 levels in VASP, 4 runs (97 to 103 atoms): 201 to 282 s each on 16 vCPUs (AMD EPYC, Intel Xeon).", "r²SCAN optical spectrum in VASP, 4 runs (97 to 103 atoms): 488 to 1,106 s each on 16 vCPUs (AMD EPYC, Intel Xeon)."]}